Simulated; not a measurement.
{"formula": "KLaTeSe", "space_group": "R3m", "property": "Bader charges", "method": {"name": "r²SCAN+rVV10, with Bader's analysis of the density", "program": "our DFT code", "known_error": "In our tests on over 100 crystals, our DFT code's and VASP's mean charges of an element differed by 0.01 e in the median, and by about 0.3 e at most, in perchlorates, where our DFT code's match a calculation with all the electrons."}, "notes": ["A Bader charge is not an oxidation state: in a salt it's usually smaller, and in an alloy it also counts how the atoms share the space.", "Our own script averages the atoms' charges, and gives any maximum of the density on a bond between two like atoms of a non-metal or metalloid to those atoms.", "The values leave out spin–orbit coupling.", "The remaining notes are on the crystal's structure and ground state.", "The gap in r²SCAN+rVV10 is typically 20 to 30% too narrow, by our tests.", "With spin–orbit coupling a gap in r²SCAN+rVV10 is usually too narrow, so it needn't be nearer the real one than the gap without."], "structure": {"cell": {"a": 4.542, "c": 23.478}, "sites": [["K", "3a", 0, 0, 0], ["La", "3a", 0, 0, 0.4899], ["Te", "3a", 0, 0, 0.2363], ["Se", "3a", 0, 0, 0.7576]], "relaxed_in": "r²SCAN+rVV10", "starting_structure": "a calculated one from the Alexandria database"}, "values": {"mean_charges_e": {"K": 0.8, "La": 1.81, "Te": -1.26, "Se": -1.34}, "mean_basin_volumes_Å3": {"K": 22.3, "La": 23.2, "Te": 51.2, "Se": 43.1}}, "ground_state": {"method": "r²SCAN+rVV10", "program": "our DFT code", "energy_above_hull_meV_per_atom": 11, "magnetic_order": "none"}, "run_times": {"this_property": ["Our DFT code, r²SCAN+rVV10 single point with Bader charges (4 atoms, 256 k-points): 25 s on 4 vCPUs (Intel Xeon)."]}}